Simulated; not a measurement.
{"material": "amorphous Si₂₈Sb₁₄Ge₁₂Se₄₆", "family": "infrared chalcogenide glasses", "design": {"base": "Se", "second": "Sb", "second_percent": 14, "third": "Ge", "third_percent": 12, "fourth": "Si", "fourth_percent": 28}, "nominal_atomic_percent": {"Ge": 12.0, "Sb": 14.0, "Se": 46.0, "Si": 28.0}, "method": "A learned potential (a NEP) cooled 6 melts of about 100 atoms (starting temperature 1200 K) at 0.7 K/ps, under 0.3 GPa, and another, PET-MAD, annealed them. r²SCAN+rVV10 then relaxed each glass's atoms and volume at 0 K. The melts were cooled under a load, which was chosen to bring six trial glasses near their measured densities. So fast a quench leaves more disorder than a real glass has, and the composition may really crystallise or unmix. VASP then calculated the cells in r²SCAN+rVV10 at one k-point, without spin. A cell counts as relaxed if no force is over 0.15 eV/Å. A learned potential proposes how the ions follow a strain or a field, and directions in which it slides are pinned. That can leave one cell's modulus a fifth too high. The moduli are Voigt's averages, an upper bound. Neighbours are counted within 0.4 Å of the sum of their covalent radii but not across four-membered rings, and their means are over the atoms. The mean bond length averages each kind of bond's median. The formation energy is from the elements' crystals and molecules, whose runs had their own cutoff and k-meshes, with no correction. The electrons' responses are plain r²SCAN's. The spectrum is of independent electrons on a finer mesh, with the empty bands raised by HSE06's shift. Tauc's line is fitted where α is 100,000 to 400,000 per cm. The index is at 1550 nm, from that spectrum alone. The index leaves out the defects' absorption, below the Tauc gap or under 0.25 eV in r²SCAN. A nearly gapless cell's index can be a fifth from the others'.", "check_against_measurements": {"summary": "Against measurements on chalcogenide films and glasses, this method's mean error, and its root-mean-square error in a change, were: density 3% low and 4% (32 cases, and 1 with no value); Young's modulus 14% low and 20% (32 cases); index 7% high and 11% (18 cases); dielectric constant κ 4% high and 24% (8 cases, and 2 with no value); Tauc gap 22% low and 29% (27 cases). Over amorphous materials of all sorts, they were 1% high and 2% for 50 bond lengths, and 1% high and 13% for 53 coordination numbers. Between like materials the Tauc gap did no better than predicting no change. There were too few cases to judge dielectric constant κ. No formation energy or thermal conductivity was compared.", "properties": {"density": {"bar": "met", "least_change_taken_as_resolved": "10%"}, "Young's modulus": {"bar": "missed, with an error in a change of 20%, against a bar of 13% and 44% for predicting no change", "least_change_taken_as_resolved": "22%"}, "refractive index": {"bar": "missed, with an error in a change of 11%, against a bar of 3.5% and 22% for predicting no change", "least_change_taken_as_resolved": "13%"}, "mean bond length": {"bar": "missed, with an error in a change of 2.7% among films, against a bar of 2% and 22% for predicting no change", "least_change_taken_as_resolved": "4%"}, "mean coordination number": {"bar": "missed, with an error in a change of 13% (15% among films), against a bar of 10% and 69% for predicting no change", "least_change_taken_as_resolved": "17%"}}, "failed": {"Tauc gap, between like materials": "an error in a change of 29%, against a bar of 9% and 24% for predicting no change"}}, "remarks": ["Tauc's line is fitted to the cells' mean r²SCAN spectrum of independent electrons, raised by that much, where α is 100,000 to 400,000 cm⁻¹."], "density_g_per_cm3": {"mean": 4.07, "standard_error": 0.038, "cells": 6}, "youngs_modulus_gpa": {"mean": 27.585, "standard_error": 1.932, "cells": 6}, "refractive_index": {"mean": 2.927, "standard_error": 0.052, "cells": 4}, "static_dielectric_constant": {"mean": 11.021, "standard_error": 0.806, "cells": 4}, "tauc_gap_ev": {"mean": 1.291, "standard_error": 0.021, "cells": 4}, "mean_coordination": {"mean": 2.95, "standard_error": 0.009, "cells": 6}, "mean_bond_length_angstrom": {"mean": 2.432, "standard_error": 0.003, "cells": 6}, "formation_energy_ev_per_atom": {"mean": -0.186, "standard_error": 0.005, "cells": 6}, "reuss_lower_bound_on_youngs_modulus_gpa": 25.602, "neighbours": {"Ge": {"Ge": {"number": 0.778, "median_distance_angstrom": 2.476}, "Sb": {"number": 0.903, "median_distance_angstrom": 2.702}, "Se": {"number": 1.306, "median_distance_angstrom": 2.451}, "Si": {"number": 0.806, "median_distance_angstrom": 2.418}}, "Sb": {"Ge": {"number": 0.774, "median_distance_angstrom": 2.702}, "Sb": {"number": 1.31, "median_distance_angstrom": 2.911}, "Se": {"number": 0.524, "median_distance_angstrom": 2.637}, "Si": {"number": 0.512, "median_distance_angstrom": 2.628}}, "Se": {"Ge": {"number": 0.341, "median_distance_angstrom": 2.451}, "Sb": {"number": 0.159, "median_distance_angstrom": 2.637}, "Si": {"number": 1.54, "median_distance_angstrom": 2.296}}, "Si": {"Ge": {"number": 0.345, "median_distance_angstrom": 2.418}, "Sb": {"number": 0.256, "median_distance_angstrom": 2.628}, "Se": {"number": 2.53, "median_distance_angstrom": 2.296}, "Si": {"number": 0.869, "median_distance_angstrom": 2.359}}}, "spectrum": {"note": "Near and below the gap it includes the defect states that so fast a quench leaves.", "photon_energy_ev": [0.3, 0.8, 1.3, 1.8, 2.3, 2.8, 3.3, 3.8, 4.3], "epsilon_2": [0.0, 1.207, 0.579, 2.295, 3.795, 5.644, 7.362, 8.986, 9.729]}, "notes_on_the_results": {"remarks": ["HSE06's highest filled and lowest empty levels at Γ, which may be a defect's, lie 1.02, 0.86, 0.86, 0.88 eV apart in the cells. It puts the six levels on each side of the gap 0.39 eV further apart, on average, than r²SCAN does.", "The cells' own indices are 2.841, 3.046, 2.980, 2.835, and those cells' mean density is 4.073 g/cm³."]}, "run_times": ["melt and quench on a learned NEP in LAMMPS, and an anneal on PET-MAD-S 1.6, 6 runs (100 atoms): 1,053 to 1,979 s each on 4 vCPUs (AMD EPYC).", "r²SCAN+rVV10 relaxation in VASP, 6 runs (100 atoms): 383 to 1,017 s each on 16 vCPUs (AMD EPYC, Intel Xeon).", "r²SCAN response to a field in VASP, 4 runs (100 atoms): 1,202 to 2,146 s each on 16 vCPUs (AMD EPYC, Intel Xeon).", "r²SCAN+rVV10 force constants in VASP, 4 runs (100 atoms): 483 to 717 s each on 16 vCPUs (AMD EPYC, Intel Xeon).", "r²SCAN+rVV10 elastic constants in VASP, 6 runs (100 atoms): 581 to 795 s each on 16 vCPUs (AMD EPYC, Intel Xeon).", "HSE06 levels in VASP, 4 runs (100 atoms): 125 to 184 s each on 16 vCPUs (AMD EPYC, Intel Xeon).", "r²SCAN optical spectrum in VASP, 4 runs (100 atoms): 342 to 605 s each on 16 vCPUs (AMD EPYC, Intel Xeon)."]}